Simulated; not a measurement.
{"what": "The least recoil energy that knocks Cl off a surface, as in sputtering and in the ion step of plasma atomic layer etching", "surface": "bare Al(111), then modified (added Cl: 1 in the cell, or 1.2 per nm²)", "kick": "It's given to the Cl atom, along the outward normal.", "series": "Other records change the material, its ending, the modifier, its coverage, the kicked atoms or the angle.", "method": "Born–Oppenheimer molecular dynamics in plane-wave PAW DFT, with r²SCAN in VASP, a cutoff of 400 eV and no dipole correction. It has a shifted 2×2 mesh, Gaussian smearing of 0.2 eV, whose free energy it follows, and the PAW files Al and Cl.", "search": "The kicked atoms are given one common velocity, and the rest start still, at 0 K. Velocity Verlet moves them on VASP's forces, with no thermostat and a time step that keeps each move under about 0.1 Å. As bonds stretch, the electrons are solved again from spin-polarised starts, and a lower state is taken. A trial near the threshold then goes back to about where that state became the lower. The energy that it still gains is added to the outward motion of the kicked atoms and their ligands. A trial ends once the leading atom has turned back, or has come clear, with whatever it carries, by 2.5 Å more than the covalent radii's sum and at least 4 Å, or by 0.8 Å less once it's over the whole slab and pulled by under 0.2 eV/Å. One that does neither in 1.6 ps or 700 steps, or that nears the slab's next image, counts as not leaving. One that is clear counts as leaving if it has energy to spare. That is its kinetic energy along the normal, less the binding that remains and the numerical drift of the total energy, of which a hot molecule, or one with atoms that weren't kicked, is charged only its rise's share. The binding comes from the slab and the fragment calculated apart, each neutral and as it stands. Kicks are tried until one that takes it off and one that doesn't lie within 6%. That assumes that a stronger kick never does less, which can fail where the atom runs into others or can take them with it. Where that seemed likely, a weaker kick was tried too.", "limits": "This is one site and one direction, and counts only the first flight. What leaves is taken to be neutral, and the electrons stay in their lowest state that was found. Their total spin is free to change, which a real flight may be too quick for, and would then cost more. There are no vibrations, which would spread the threshold, and no spin–orbit coupling, which would lower it for a heavy open-shell atom. It isn't the ion energy at which sputtering begins, since an ion passes on only part of its energy, and that has to be turned outwards.", "check_against_measurements": "Three thresholds in r²SCAN were checked against electron-beam damage. A threshold's largest part is the energy to free an atom, which was checked by 24 elements' cohesive energies, without zero-point or spin–orbit terms. In r²SCAN those are a mean of 0.36 eV (6%) off, and the differences between elements 0.51 eV (25%), of which 94% have the right sign. The three thresholds meet the marks that were set beforehand, but those differences miss theirs, of 20%, so a comparison between elemental solids is rough. Its bonds to other elements weren't checked.", "slab": "Al₆₀Cl, over 83 Å². The slab was cut from the bulk crystal, with 5 atomic layers. The lowest 2 are held at the bulk's places. The modified layer is the lowest, in r²SCAN+rVV10 in our DFT code, of those that learned potentials proposed after 6,064 trial structures. A plasma leaves a layer that is less ordered, and often thicker. Its lattice is r²SCAN+rVV10's, from our DFT code. Its free atoms were relaxed in r²SCAN in VASP, to a largest force of 0.03 eV/Å.", "threshold_in_r²SCAN": {"eV": 4.58, "between_eV": [4.549, 4.799], "found": "where the spare energy vanishes, by interpolation", "the_Cl_leaves_just_above_it_as": "Cl", "ratio_to_the_frozen_removal_energy": 1.29}, "doubts": ["Some of these results are doubtful; see the notes after them."], "the_kicked_atoms": {"about": "In r²SCAN, before the kick. Bonds are judged by distance, up to 1.25 times the covalent radii's sum, but none is counted between a compound's cations, and only one for an H on a non-metal. Bader's charges scatter by about 0.1 e between like atoms.", "kicked_mass_Da": 35.5, "depth_of_the_Cl_under_the_highest_atom_Å": 0.0, "bonds_to_the_rest_Å": {"Cl–Al": [2.18]}, "Bader_charges_e": {"the_kicked_Cl": -0.83, "mean_of_the_atoms_that_hold_it": {"Al": 0.83}}}, "frozen_removal_energy": {"about": "The energy to take the kicked atoms far away with every atom frozen, theirs and the slab's, as single points on the r²SCAN structure. The slab and the free atoms are each neutral, and each the lowest that a few starting spins led to. The other methods start from r²SCAN's electronic states, and only rVV10 has long-range dispersion. Nothing relaxes, so it's more than a desorption energy.", "eV": {"r²SCAN": 3.54, "r²SCAN+rVV10": 3.63, "PBEsol": 3.74, "RPBE": 3.29}, "the_methods": "agree that it costs energy", "spread_eV": 0.45, "spread_%_of_r²SCAN's": 12.8, "moments_in_r²SCAN_μB": {"free Cl": 1, "the slab that is left": 0.02}}, "trials_in_r²SCAN": [{"kick_eV": 4.549, "outcome": "Cl comes clear, but would fall back", "after_fs": 125, "steps_calculated": 43, "highest_rise_Å": 3.73, "kinetic_energy_along_the_normal_eV": 0.71, "binding_that_remains_eV": 0.75, "spare_eV": -0.05, "gained_by_changes_of_spin_state_eV": 0.01, "drift_of_the_total_energy_%_of_the_kick": 0.3}, {"kick_eV": 4.799, "outcome": "Cl leaves", "after_fs": 104, "steps_calculated": 40, "highest_rise_Å": 3.54, "kinetic_energy_along_the_normal_eV": 1.15, "binding_that_remains_eV": 0.74, "spare_eV": 0.38, "gained_by_changes_of_spin_state_eV": 0.01, "drift_of_the_total_energy_%_of_the_kick": 0.6}, {"kick_eV": 5.257, "outcome": "Cl leaves", "after_fs": 84, "steps_calculated": 37, "highest_rise_Å": 3.29, "kinetic_energy_along_the_normal_eV": 1.8, "binding_that_remains_eV": 0.75, "spare_eV": 1.04, "gained_by_changes_of_spin_state_eV": 0.02, "drift_of_the_total_energy_%_of_the_kick": 0.1}], "the_slowest_flight_that_left": {"about": "In r²SCAN, after the kick of 4.799 eV. The rise, the kinetic energy and the pull are along the normal, for the centre of mass of the kicked atoms with any ligands that hung on them, less any that have broken away. Their moment is that within the PAW spheres, which hold only part of it.", "columns": ["fs", "rise_Å", "kinetic_energy_eV", "the_cell's_potential_energy_eV", "pull_back_eV_per_Å", "moment_μB"], "rows": [[10.26, 0.51, 4.12, 0.66, 1.93, 0.0], [22.32, 1.04, 3.14, 1.53, 1.67, 0.0], [36.21, 1.58, 2.36, 2.21, 1.23, 0.0], [49.36, 2.02, 1.88, 2.65, 0.88, 0.0], [67.1, 2.56, 1.51, 3.06, 0.57, 0.25], [83.32, 3.0, 1.3, 3.35, 0.22, 0.32], [104.15, 3.54, 1.15, 3.6, 0.22, 0.35]], "hardest_pull_eV_per_Å": 1.93, "at_a_rise_of_Å": 0.6, "as_Cl_comes_clear": {"angle_from_the_normal_deg": 0, "kinetic_energy_of_its_sideways_motion_eV": 0.0, "kinetic_energy_of_the_slab_eV": 0.08, "largest_move_of_an_atom_of_the_slab_Å": 0.97}}, "least_energy_of_a_particle_that_could_give_the_kick": {"about": "By the kinematics of one elastic head-on collision, from the r²SCAN threshold. They hold only for one direct hit from behind the atom, as by an electron that has crossed a thin foil, and aren't thresholds for a plasma's ions.", "an_ion_eV": {"He": 12.6, "Ne": 4.95, "Ar": 4.59, "Kr": 5.48, "Xe": 6.83}, "an_electron_keV": 69.2}, "tests_of_the_method": {"The frozen removal energy in r²SCAN on a shifted 4×4 mesh": {"eV": 3.53, "difference_eV": -0.01, "difference_%": -0.2}}, "structure": {"about": "In Å, with atoms counted from 0.", "cell": [[9.77, 0.0, 0.0], [-4.885, 8.461, 0.0], [0.0, 0.0, 25.8]], "symbols": ["Al", "Al", "Al", "Al", "Al", "Al", "Al", "Al", "Al", "Al", "Al", "Al", "Al", "Al", "Al", "Al", "Al", "Al", "Al", "Al", "Al", "Al", "Al", "Al", "Al", "Al", "Al", "Al", "Al", "Al", "Al", "Al", "Al", "Al", "Al", "Al", "Al", "Al", "Al", "Al", "Al", "Al", "Al", "Al", "Al", "Al", "Al", "Al", "Al", "Al", "Al", "Al", "Al", "Al", "Al", "Al", "Al", "Al", "Al", "Al", "Cl"], "positions": [[-1.628, 2.82, 2.0], [-1.628, 5.64, 2.0], [-4.071, 7.051, 2.0], [0.814, 1.41, 2.0], [0.814, 4.23, 2.0], [3.256, 0.0, 2.0], [3.256, 2.82, 2.0], [3.256, 5.64, 2.0], [0.814, 7.051, 2.0], [5.699, 1.41, 2.0], [5.699, 4.23, 2.0], [8.141, 0.0, 2.0], [-0.814, 1.41, 4.303], [-0.814, 4.23, 4.303], [-3.256, 5.64, 4.303], [1.628, 0.0, 4.303], [1.628, 2.82, 4.303], [-0.814, 7.051, 4.303], [4.071, 1.41, 4.303], [4.071, 4.23, 4.303], [1.628, 5.64, 4.303], [6.513, 0.0, 4.303], [6.513, 2.82, 4.303], [4.071, 7.051, 4.303], [-0.005, -0.005, 6.663], [-0.003, 2.816, 6.67], [-2.441, 4.22, 6.674], [-2.446, 7.044, 6.662], [2.432, 1.408, 6.674], [0.002, 5.637, 6.668], [4.881, -0.007, 6.662], [4.881, 2.814, 6.662], [2.438, 4.23, 6.668], [2.44, 7.047, 6.679], [7.325, 1.404, 6.663], [4.881, 5.633, 6.662], [-4.078, 7.03, 9.015], [0.784, 1.404, 9.067], [-1.62, 2.791, 9.068], [-1.634, 5.626, 9.026], [3.24, -0.013, 9.019], [0.809, 4.223, 9.036], [0.812, 7.045, 9.032], [5.684, 1.394, 9.017], [3.245, 2.808, 9.026], [3.253, 5.636, 9.032], [8.146, 0.01, 9.065], [5.695, 4.21, 9.02], [-3.258, 5.633, 11.37], [1.634, -0.018, 11.353], [-0.813, 1.411, 11.772], [-0.811, 4.238, 11.376], [-0.818, 7.051, 11.38], [1.633, 2.828, 11.376], [1.627, 5.64, 11.389], [6.499, -0.002, 11.369], [4.065, 1.406, 11.37], [4.072, 4.227, 11.38], [4.075, 7.037, 11.369], [6.495, 2.816, 11.356], [-0.818, 1.391, 13.954]], "held_atoms": [0, 1, 2, 3, 4, 5, 6, 7, 8, 9, 10, 11, 12, 13, 14, 15, 16, 17, 18, 19, 20, 21, 22, 23], "kicked_atoms": [60], "direction_of_the_kick": [0, 0, 1], "moves_of_over_0.2_Å_by_the_end_of_the_trial_at_4.799_eV": {"Al 50": [0.0, 0.0, 0.97], "Cl 60": [0.0, 0.01, 3.54]}}, "notes_on_the_results": {"doubts": ["At 4.549 eV much binding remained where the trajectory stopped, 0.75 eV (16% of the kick). That usually means that the fragment still shares charge with the slab, which r²SCAN exaggerates. Any further loss to the slab is neglected.", "At 4.799 eV much binding remained where the trajectory stopped, 0.74 eV (15% of the kick). That usually means that the fragment still shares charge with the slab, which r²SCAN exaggerates. Any further loss to the slab is neglected."]}, "run_times": ["r²SCAN relaxation in VASP (61 atoms): 456 s on 32 vCPUs (AMD EPYC).", "single point in VASP (r²SCAN), 8 runs (59 to 61 atoms): 123 to 711 s each on 32 vCPUs (AMD EPYC, Intel Xeon).", "single points of a free atom or molecule in VASP, in several spin states (r²SCAN), 2 runs (1 to 2 atoms): 31 to 82 s each on 16 vCPUs (AMD EPYC).", "a leg of a r²SCAN trajectory in VASP, 4 runs (61 atoms): 1,842 to 5,536 s each on 32 vCPUs (Intel Xeon).", "single points in VASP (r²SCAN, r²SCAN+rVV10, PBEsol, RPBE), 2 runs (60 to 61 atoms): 124 to 169 s each on 32 vCPUs (AMD EPYC, Intel Xeon).", "single points of a free atom or molecule in VASP, in several spin states (r²SCAN, r²SCAN+rVV10, PBEsol, RPBE) (1 atoms): 41 s on 16 vCPUs (AMD EPYC).", "r²SCAN single point in VASP, with Bader's charges by critic2 (61 atoms): 197 s on 32 vCPUs (Intel Xeon)."]}